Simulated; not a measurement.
{"formula": "Y4Ga2O9", "space_group": "Pbcn", "property": "band gap", "method": {"name": "HSE06, without phonons or spin–orbit coupling, but for the values that name the coupling", "program": "dft", "known_error": "In our tests on crystals other than halides to which it gave 4 to 6 eV, HSE06 missed 14 measured band gaps by 0.4 eV on average, nearly always too narrow, and 28 edges of absorption by as much, either way."}, "caution": "The crystal's structure or ground state is in some doubt; see the notes after the results.", "values": {"band_gap_eV": 5.22, "gap_type": "direct", "valence_top_at": "Γ", "conduction_bottom_at": "Γ", "least_direct_gap_eV": 5.22, "band_gap_with_spin_orbit_eV": 5.22}, "structure": {"cell": {"a": 11.45, "b": 6.033, "c": 10.967}, "sites": [["Y", "8d", 0.0005, 0.2499, 0.0844], ["Y", "8d", 0.1394, 0.2291, 0.7921], ["Ga", "8d", 0.2281, 0.4418, 0.5399], ["O", "4c", 0, 0.035, 0.25], ["O", "8d", 0.0542, 0.3847, 0.6134], ["O", "8d", 0.1169, 0.0435, 0.9697], ["O", "8d", 0.1755, 0.4342, 0.3781], ["O", "8d", 0.2245, 0.2999, 0.1349]], "relaxed_in": "r²SCAN", "starting_structure": "a calculated one from the Materials Project"}, "ground_state": {"method": "r²SCAN", "program": "dft", "energy_above_hull_meV_per_atom": 71, "band_gap_eV": 4.22, "magnetic_order": "none"}, "notes_on_the_results": {"notes": ["Spin–orbit coupling doesn't change the gap in r²SCAN on this structure, and so is taken not to change HSE06's.", "The remaining notes are on the crystal's structure and ground state.", "Another structure of this formula, one from the Materials Project in space group P2_1/c, lies 42 meV per atom below the crystal."]}, "run_times": {"this_property": ["HSE06 single point with band energies (60 atoms, 12 k-points, bands at 6 k-points): 64 s on 32 vCPUs (Intel Xeon).", "r²SCAN+SOC single point with band energies (60 atoms, 16 k-points, with a search for the band edges over many further k-points): 69 s on 16 vCPUs (Intel Xeon).", "Together these used 53 vCPU-minutes.", "Of these, the runs added for a study of the band edges with spin–orbit coupling (methods run: r²SCAN+SOC) used 18 vCPU-minutes.", "A calculation may also rest on runs that weren't added for it."]}}